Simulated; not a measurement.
{"formula": "CuAl", "space_group": "Pmma", "property": "plasma frequency and Fermi velocity", "method": {"name": "r²SCAN", "program": "The DFT code and BoltzTraP2 26.3.1", "known_error": "In our tests on 28 metals, its plasma frequencies missed the measured ones by 13% in the median and were mostly too high, most of all in the magnets Fe and FeSn, at 1.7 and 2.6 times the measured."}, "notes": ["BoltzTraP2 interpolated the bands from 4433 irreducible k-points. The sums over the Fermi surface are at 300 K, without spin–orbit coupling. The plasma frequency is Drude's, unscreened. All electrons are taken to have one mean free path λ, which isn't calculated. Correlations that make electrons heavier are left out."], "caution": "The crystal's structure or ground state is in some doubt; see the notes after the results.", "structure": {"cell": {"a": 4.291, "b": 2.718, "c": 4.456}, "sites": [["Cu", "2e", 0.25, 0, 0.1839], ["Al", "2f", 0.25, 0.5, 0.6958]], "relaxed_in": "r²SCAN", "starting_structure": "a calculated one from the Alexandria database"}, "values": {"plasma_frequency_eV": 5.71, "rms_fermi_velocity_1e5_m_per_s": 9.71, "resistivity_times_mean_free_path_1e-16_ohm_m2": 15.7, "lowest_plasma_frequency_eV": 5.44, "highest_plasma_frequency_eV": 6.14, "resistivity_times_mean_free_path_along_best_axis_1e-16_ohm_m2": 13.4, "resistivity_times_mean_free_path_along_worst_axis_1e-16_ohm_m2": 18.3}, "ground_state": {"method": "r²SCAN", "program": "dft", "energy_above_hull_meV_per_atom": 36, "magnetic_order": "none"}, "notes_on_the_results": {"notes": ["The plasma frequency is 6.14 eV along a, 5.54 along b and 5.44 along c, with a root mean square of 5.71.", "The resistivity times λ is 13.4 × 10⁻¹⁶ Ω m² along a, 16.3 along b and 18.3 along c, with a harmonic mean of 15.7.", "The remaining notes are on the crystal's structure and ground state.", "The crystal lies 36 meV per atom above another structure of this formula, a measured one (COD 9017528) in space group C2/m."]}, "run_times": {"this_property": ["r²SCAN single point with band energies, 5 runs (4 atoms, 840 k-points): from 7 s (bands at 320 k-points) to 15 s (bands at 594 k-points) on 4 vCPUs, summing to 56 s.", "r²SCAN single point with band energies, 4 runs (4 atoms, 840 k-points): from 6 s (bands at 1,600 k-points) to 8 s (bands at 1,478 k-points) on 16 vCPUs (AMD EPYC), summing to 26 s.", "BoltzTraP2, band interpolation and Boltzmann transport, 3 runs (4 atoms): from 9 s (4 bands, 236 irreducible k-points) to 20 s (6 bands, 1,600 irreducible k-points) on 4 vCPUs (Intel Xeon), summing to 41 s.", "BoltzTraP2, band interpolation and Boltzmann transport (4 atoms, 6 bands, 4,433 irreducible k-points): 64 s on 32 vCPUs (Intel Xeon).", "Together these used 48 vCPU-minutes."]}}